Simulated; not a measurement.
{"formula": "Y2Sc4C3S3", "space_group": "C2/c", "property": "spin–orbit splittings at the band edges", "method": {"name": "r²SCAN with spin–orbit coupling", "program": "dft", "known_error": "In our tests on 11 semiconductors with no atom heavier than tellurium, r²SCAN's split-off energies were typically 5% under the measured ones (in Carrier and Wei, arXiv:cond-mat/0403409), while its gaps are usually too narrow, and its spin splittings have had only one test against measurement (Sakano et al., arXiv:1205.3005)."}, "notes": ["The bands, and so the gap, were made self-consistent with spin–orbit coupling, with no atom moved.", "The crystal has an inversion, which with time reversal keeps every level twofold, so no band's spins are split.", "Coordinates of k are in the reciprocal axes of the conventional cell."], "caution": "The crystal's structure or ground state is in some doubt; see the notes after the results.", "values": {"r²SCAN_gap_without_the_coupling_eV": 0.16, "r²SCAN_gap_with_the_coupling_eV": 0.14, "valence_top_at": "Γ", "conduction_bottom_at": "zone-boundary point k = (1, 0, 0)", "valence_spin_splitting_meV": 0, "valence_spin_splitting_coefficient_α_eV_Å": 0, "conduction_spin_splitting_meV": 0, "conduction_spin_splitting_coefficient_α_eV_Å": 0}, "structure": {"cell": {"a": 10.617, "b": 6.127, "c": 12.784, "beta": 105.97}, "sites": [["Y", "8f", 0.0476, 0.0831, 0.8923], ["Sc", "8f", 0.1171, 0.4187, 0.1001], ["Sc", "8f", 0.2156, 0.4165, 0.3999], ["C", "4c", 0.25, 0.25, 0], ["C", "8f", 0.0875, 0.2625, 0.5], ["S", "4e", 0, 0.5669, 0.25], ["S", "8f", 0.1751, 0.0922, 0.2498]], "relaxed_in": "r²SCAN", "starting_structure": "a calculated one from the Open Quantum Materials Database"}, "ground_state": {"method": "r²SCAN", "program": "dft", "energy_above_hull_meV_per_atom": 47, "magnetic_order": "none"}, "notes_on_the_results": {"notes": ["Without the coupling, neither edge is a threefold level that lies clear of the other bands, so no split-off energy is given.", "The remaining notes are on the crystal's structure and ground state.", "In r²SCAN, a gap as narrow as this crystal's is often half the real one, or less."]}, "run_times": {"this_property": ["r²SCAN+SOC single point with band energies (24 atoms, 48 k-points, with a search for the band edges over many further k-points): 39 s on 16 vCPUs (AMD EPYC)."]}}